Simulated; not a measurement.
{"material": "amorphous SiO₂/largely crystalline HfO₂ with an oxide layer of 75% P and 25% Ga", "family": "dipole layers between amorphous silica and largely crystalline hafnia", "design": {"dopant": "P", "codopant": "Ga", "share": 25}, "added_cations_1e14_per_cm2": {"Ga": 1.81, "P": 5.44}, "method": "Learned potentials made this structure. NEP89 quenched the two films, and PET-MAD relaxed them, and then, with every mass set to 25 u, melted the middle of the stack at 5000 K, held it at 3200 K for 4.5 ps, cooled it to 1400 K in 9 ps and then to 100 K, and relaxed it. r²SCAN at 500 eV (PAW, Γ point, dipole correction) then relaxed it for up to 12 steps, towards 0.12 eV/Å. Atoms tagged 0 stayed where the potentials put them, and those tagged 2 moved as one body. The undoped stacks' and crystalline oxides' values were calculated beforehand in the DFT code, with the same PAW files. A threshold shift is the vacuum step of a blank, which is the same stack with a layer of HfO₂, less this stack's. In trials with P alone, no chain of bonds joined the silica to the hafnia in 3 of 16 cells. The shift of such a cell is that of two separate faces with the oxide between them, and not of a bonded gate stack.", "check_against_measurements": "This method missed its check: for six elements, differences between mean shifts were 0.32 V off, where 0.25 was allowed and predicting no change gives 0.44. That supports a large change's direction, and not its size. The other quantities are unchecked. No measured shift was compared for Ga. No measured shift was compared for P.", "limits": "There is no silicon channel, gate metal or fixed charge, and the layer was put at the interface by hand. The potentials have no explicit long-range electrostatics. PET-MAD's energies favour large dipoles more than r²SCAN's do, so it probably exaggerates differences between layers. The slab's free faces can set its gap. The melt's height is fixed by an assumed volume for each oxide, which the added thickness mostly repeats.", "note": "This is one small glass. Its step scatters from glass to glass by 0.6 to 1.2 V, depending on the layer, so only the mean of many is a prediction. A state's shares are as the DFT code divides it among the atoms, and another division would give other shares.", "zero_of_the_shifts": "The blank only adds HfO₂ to HfO₂, which should shift nothing, yet its vacuum step lies 0.26 ± 0.05 V from that of the stack with no layer, for an unknown cause. So the zero of these shifts is unsure by about that much, and those from the blank were mostly more negative than the measured ones.", "threshold_shift_of_all_cells_V": {"mean": -0.287, "standard_error": 0.1, "cells": 124, "mean_from_the_stack_with_no_layer": -0.021}, "r2SCAN": {"vacuum_step_hafnia_less_silica_eV": -0.648, "slab_gap_eV": 4.227, "highest_filled_state_shares": {"Si": 0.0, "O": 0.95, "Hf": 0.05, "Ga": 0.0, "P": 0.0}, "lowest_empty_state_shares": {"Si": 0.08, "O": 0.57, "Hf": 0.01, "Ga": 0.28, "P": 0.05}, "threshold_shift_V": -1.136, "largest_force_left_eV_per_angstrom": 0.088, "dopants": {"Ga": {"effective_coordination_number": 3.56, "oxygen_bond_angstrom": 1.833, "share_of_its_oxygens_on_Si": 0.5, "share_of_its_oxygens_on_Hf": 0.0}, "P": {"effective_coordination_number": 3.88, "oxygen_bond_angstrom": 1.538, "share_of_its_oxygens_on_Si": 0.14, "share_of_its_oxygens_on_Hf": 0.43}}, "Si_O_Si_bridges": 45, "oxygens_on_one_Si": 6, "O_O_bonds": 0}, "structure_from_the_learned_potentials": {"cell_angstrom": [10.5, 10.5, 30.0], "elements": "Si Si Si O O Si O Si O O O O O Si O Si O Si O O O Si O O Si O O O O O Si Si Si O Si Si O Si O O O O Si O Si O O O O O Si Si O O O Si Si O O O Si O O Si O O O O O O O O O O Hf O Hf Hf Hf O O Hf O O O O O O Hf Hf O Hf Hf O O Hf Hf O O Hf Hf Hf O O O Hf O Hf O Hf Hf O O O O O Hf O O Hf O O O O O O O O O O Hf O O O O O Hf O O Hf O O O Hf O O O Ga P O O O O O O P Ga O O O P P O P O O O O P O", "tags": "01111111100001010101110111110010001100111110011111000000000100001001011121112222112112211221212212122121211122121112112211112121121122212122222111111111111111111111111111", "positions_angstrom": [[6.223, 4.49, 6.577], [6.353, 4.478, 9.606], [8.972, 1.966, 10.718], [7.011, 9.943, 10.965], [7.015, 4.593, 12.676], [0.733, 5.606, 11.168], [0.84, 4.909, 9.681], [8.383, 4.478, 11.684], [9.778, 5.254, 11.896], [4.187, 0.811, 5.926], [7.568, 8.087, 6.028], [6.368, 3.982, 8.105], [7.666, 4.291, 5.829], [5.106, 7.572, 14.055], [9.73, 7.758, 7.509], [5.643, 3.568, 12.149], [4.166, 2.169, 8.121], [9.857, 10.055, 12.359], [9.373, 4.705, 7.764], [9.651, 0.612, 11.164], [3.923, 9.997, 12.691], [4.074, 9.62, 11.164], [4.89, 8.663, 6.382], [4.547, 4.844, 16.991], [7.294, 8.61, 11.923], [5.478, 5.836, 9.798], [7.854, 4.763, 10.18], [0.721, 9.416, 11.827], [3.679, 10.112, 8.22], [10.27, 10.38, 7.237], [7.364, 0.008, 9.449], [9.988, 9.17, 8.251], [6.169, 7.696, 6.837], [6.127, 0.39, 8.402], [6.028, 7.353, 9.936], [3.304, 5.375, 13.11], [9.416, 6.224, 5.48], [9.2, 7.764, 5.975], [9.892, 2.999, 9.97], [1.928, 5.255, 12.237], [4.498, 8.696, 14.995], [0.784, 7.154, 10.763], [1.262, 8.656, 10.475], [8.571, 9.499, 8.928], [10.389, 3.931, 8.776], [7.354, 7.35, 10.891], [7.839, 1.54, 9.681], [5.779, 3.307, 10.566], [5.078, 8.389, 10.718], [5.922, 2.298, 13.086], [9.216, 4.729, 6.133], [3.746, 9.859, 6.6], [6.428, 7.874, 8.461], [5.076, 3.48, 5.972], [2.205, 9.547, 6.059], [0.645, 10.102, 5.904], [0.906, 2.618, 6.234], [0.977, 9.071, 8.871], [0.717, 1.18, 5.432], [4.283, 4.364, 12.3], [3.995, 2.358, 6.5], [5.842, 6.102, 6.539], [2.51, 2.918, 6.108], [4.596, 0.791, 8.883], [4.412, 0.572, 10.459], [0.59, 2.769, 7.854], [10.373, 3.712, 5.557], [2.798, 8.924, 10.532], [10.183, 8.895, 5.209], [6.342, 8.166, 13.173], [8.754, 8.901, 12.544], [3.962, 6.86, 13.102], [9.791, 4.734, 22.969], [9.767, 0.659, 19.204], [7.993, 4.762, 19.382], [2.706, 5.532, 19.528], [1.042, 0.599, 23.262], [6.291, 8.508, 24.359], [2.787, 3.261, 24.361], [6.291, 9.982, 22.97], [8.033, 3.36, 20.896], [9.793, 2.239, 20.632], [6.291, 2.009, 22.777], [0.89, 8.721, 20.748], [6.382, 8.89, 19.11], [4.539, 1.964, 24.734], [1.041, 1.97, 24.734], [4.63, 0.909, 21.091], [6.246, 2.314, 20.612], [9.791, 3.263, 24.362], [2.792, 9.984, 22.976], [9.849, 7.444, 20.777], [6.288, 3.26, 24.361], [1.029, 3.366, 20.791], [1.041, 7.218, 24.735], [9.794, 8.512, 24.363], [4.731, 10.141, 19.376], [2.791, 2.012, 22.776], [10.358, 6.331, 19.011], [4.541, 0.598, 23.261], [4.539, 5.846, 23.255], [7.999, 10.091, 19.507], [6.294, 7.258, 22.772], [4.56, 6.159, 21.101], [8.037, 1.965, 24.733], [1.055, 10.132, 19.33], [6.374, 0.884, 19.138], [2.774, 2.178, 20.562], [8.042, 7.215, 24.728], [1.04, 5.851, 23.259], [6.221, 7.529, 20.636], [1.037, 4.412, 24.788], [9.699, 3.636, 18.98], [4.467, 3.418, 20.556], [2.186, 8.215, 18.813], [4.54, 4.406, 24.783], [1.162, 4.387, 18.971], [0.98, 6.197, 21.234], [9.797, 2.014, 22.778], [2.792, 8.51, 24.361], [2.85, 0.486, 19.347], [8.695, 0.138, 15.995], [4.378, 8.644, 20.67], [8.023, 0.843, 21.115], [8.039, 4.407, 24.784], [8.214, 6.055, 21.016], [9.793, 9.984, 22.975], [8.127, 8.646, 20.91], [0.397, 1.427, 15.57], [6.29, 4.731, 22.969], [2.73, 7.201, 20.672], [1.013, 0.878, 21.063], [4.542, 7.213, 24.728], [2.79, 7.261, 22.775], [9.802, 7.264, 22.775], [2.507, 3.024, 18.721], [8.04, 5.846, 23.257], [6.361, 6.073, 19.302], [2.788, 4.734, 22.973], [8.041, 0.596, 23.262], [4.543, 9.654, 24.786], [8.04, 9.656, 24.787], [1.043, 9.66, 24.791], [4.677, 4.961, 19.107], [6.393, 3.635, 18.959], [9.367, 8.464, 18.56], [6.073, 3.921, 15.346], [7.161, 3.02, 14.192], [1.324, 6.44, 16.125], [1.457, 9.673, 14.784], [9.74, 0.497, 13.671], [1.313, 6.292, 14.672], [4.282, 7.007, 18.311], [8.718, 2.44, 14.883], [8.404, 6.215, 17.589], [3.314, 7.996, 17.75], [3.332, 9.918, 14.376], [3.664, 4.775, 14.665], [8.544, 2.863, 12.008], [1.339, 5.225, 17.017], [4.959, 4.954, 15.554], [1.505, 0.288, 15.863], [2.912, 0.868, 15.593], [9.402, 1.05, 15.097], [0.042, 7.325, 16.647], [5.568, 6.33, 15.092], [1.188, 10.29, 17.247], [2.562, 7.429, 16.482], [9.589, 7.083, 17.875], [3.975, 9.339, 17.547]]}, "structure_after_r2SCAN": {"cell_angstrom": [10.5, 10.5, 30.0], "elements": "Si Si Si O O Si O Si O O O O O Si O Si O Si O O O Si O O Si O O O O O Si Si Si O Si Si O Si O O O O Si O Si O O O O O Si Si O O O Si Si O O O Si O O Si O O O O O O O O O O Hf O Hf Hf Hf O O Hf O O O O O O Hf Hf O Hf Hf O O Hf Hf O O Hf Hf Hf O O O Hf O Hf O Hf Hf O O O O O Hf O O Hf O O O O O O O O O O Hf O O O O O Hf O O Hf O O O Hf O O O Ga P O O O O O O P Ga O O O P P O P O O O O P O", "tags": "01111111100001010101110111110010001100111110011111000000000100001001011121112222112112211221212212122121211122121112112211112121121122212122222111111111111111111111111111", "positions_angstrom": [[6.223, 4.49, 6.577], [6.352, 4.487, 9.608], [8.979, 1.977, 10.677], [7.06, 10.025, 10.949], [7.015, 4.627, 12.669], [0.69, 5.672, 11.163], [0.811, 4.96, 9.679], [8.375, 4.465, 11.678], [9.779, 5.217, 11.913], [4.187, 0.811, 5.926], [7.568, 8.087, 6.028], [6.368, 3.982, 8.105], [7.666, 4.291, 5.829], [5.152, 7.784, 13.985], [9.73, 7.758, 7.509], [5.604, 3.661, 12.156], [4.166, 2.169, 8.121], [9.92, 10.114, 12.334], [9.373, 4.705, 7.764], [9.676, 0.635, 11.118], [3.837, 9.991, 12.613], [4.033, 9.58, 11.11], [4.89, 8.663, 6.382], [4.563, 5.282, 16.957], [7.373, 8.687, 11.875], [5.498, 5.855, 9.816], [7.856, 4.765, 10.171], [0.823, 9.529, 11.809], [3.679, 10.112, 8.22], [10.27, 10.38, 7.237], [7.388, 0.041, 9.42], [9.988, 9.17, 8.251], [6.169, 7.696, 6.837], [6.127, 0.39, 8.402], [6.057, 7.369, 9.94], [3.327, 5.588, 13.064], [9.416, 6.224, 5.48], [9.2, 7.764, 5.975], [9.937, 3.016, 9.99], [1.934, 5.441, 12.217], [4.59, 8.934, 14.923], [0.593, 7.227, 10.774], [1.253, 8.662, 10.477], [8.571, 9.499, 8.928], [10.389, 3.931, 8.776], [7.39, 7.397, 10.877], [7.895, 1.571, 9.58], [5.756, 3.336, 10.582], [5.133, 8.443, 10.686], [5.807, 2.419, 13.145], [9.216, 4.729, 6.133], [3.746, 9.859, 6.6], [6.428, 7.874, 8.461], [5.076, 3.48, 5.972], [2.205, 9.547, 6.059], [0.645, 10.102, 5.904], [0.906, 2.618, 6.234], [0.977, 9.071, 8.871], [0.717, 1.18, 5.432], [4.293, 4.541, 12.277], [3.995, 2.358, 6.5], [5.842, 6.102, 6.539], [2.51, 2.918, 6.108], [4.596, 0.791, 8.883], [4.35, 0.557, 10.44], [0.59, 2.769, 7.854], [10.373, 3.712, 5.557], [2.819, 8.734, 10.503], [10.183, 8.895, 5.209], [6.416, 8.334, 13.13], [8.86, 8.915, 12.453], [4.026, 7.054, 13.023], [9.95, 5.369, 22.86], [9.929, 1.262, 19.1], [8.129, 5.352, 19.282], [2.851, 6.156, 19.433], [1.201, 1.234, 23.153], [6.45, 9.143, 24.25], [2.946, 3.896, 24.252], [6.45, 10.616, 22.86], [8.185, 3.978, 20.803], [9.946, 2.852, 20.524], [6.449, 2.644, 22.667], [1.043, 9.337, 20.641], [6.537, 9.484, 18.998], [4.698, 2.599, 24.625], [1.2, 2.604, 24.625], [4.795, 1.507, 20.969], [6.413, 2.903, 20.504], [9.949, 3.898, 24.252], [2.951, 10.619, 22.866], [10.003, 8.055, 20.669], [6.446, 3.895, 24.251], [1.194, 3.972, 20.686], [1.2, 7.852, 24.625], [9.953, 9.147, 24.254], [4.883, 10.735, 19.247], [2.95, 2.647, 22.666], [10.554, 6.942, 18.896], [4.699, 1.232, 23.151], [4.697, 6.481, 23.145], [8.151, 10.699, 19.374], [6.453, 7.893, 22.663], [4.711, 6.782, 20.991], [8.195, 2.6, 24.623], [1.219, 10.744, 19.235], [6.522, 1.481, 19.007], [2.943, 2.785, 20.462], [8.2, 7.85, 24.618], [1.199, 6.486, 23.149], [6.386, 8.132, 20.518], [1.196, 5.046, 24.678], [9.856, 4.24, 18.89], [4.635, 4.028, 20.505], [2.358, 8.822, 18.714], [4.698, 5.041, 24.673], [1.321, 4.997, 18.89], [1.131, 6.811, 21.123], [9.956, 2.649, 22.668], [2.95, 9.145, 24.252], [3.009, 1.1, 19.226], [8.829, 0.404, 16.052], [4.534, 9.255, 20.545], [8.169, 1.464, 20.988], [8.198, 5.042, 24.674], [8.374, 6.682, 20.894], [9.952, 10.619, 22.865], [8.29, 9.274, 20.788], [0.428, 1.744, 15.31], [6.449, 5.366, 22.86], [2.882, 7.824, 20.573], [1.178, 1.494, 20.951], [4.701, 7.848, 24.618], [2.948, 7.896, 22.665], [9.96, 7.898, 22.666], [2.713, 3.667, 18.642], [8.198, 6.481, 23.147], [6.502, 6.647, 19.215], [2.946, 5.369, 22.863], [8.199, 1.231, 23.152], [4.702, 10.289, 24.677], [8.198, 10.291, 24.677], [1.202, 10.295, 24.682], [4.806, 5.536, 19.049], [6.541, 4.214, 18.858], [9.511, 9.038, 18.436], [6.007, 4.122, 15.367], [7.046, 3.152, 14.246], [1.447, 6.992, 16.02], [1.496, 9.945, 14.768], [9.666, 0.552, 13.636], [1.461, 6.841, 14.565], [4.451, 7.576, 18.183], [8.669, 2.589, 14.752], [8.568, 6.774, 17.508], [3.47, 8.562, 17.645], [3.367, 10.108, 14.322], [3.658, 5.038, 14.639], [8.479, 2.846, 11.949], [1.448, 5.771, 16.901], [4.956, 5.23, 15.518], [1.577, 0.679, 15.701], [2.961, 1.236, 15.308], [9.423, 1.25, 15.017], [0.163, 7.88, 16.511], [5.638, 6.536, 14.987], [1.328, 10.868, 17.146], [2.675, 7.963, 16.416], [9.747, 7.659, 17.769], [4.121, 9.904, 17.395]]}, "run_times": ["melt and quench of 2 cells with the learned potential PET-MAD, 64 runs (170 atoms): 2,056 to 5,456 s each on 4 vCPUs (AMD EPYC, Intel Xeon).", "r²SCAN relaxation, 127 runs (170 atoms): 117 to 1,226 s each on 16 vCPUs (AMD EPYC, Intel Xeon).", "HSE06 single point, 4 runs (170 atoms): 515 to 1,251 s each on 16 vCPUs (AMD EPYC, Intel Xeon)."]}